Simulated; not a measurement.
{"material": "TiB on InGaP₂(110)", "family": "metallic compounds on III–V and II–VI semiconductors", "design": {"semiconductor": "InGaP2", "face": "(110)", "contact": "TiB"}, "name": "TiB on InGaP₂(110)", "semiconductor": "InGaP2", "semiconductor_face": "(110)", "contact": "TiB", "contact_structure": "relaxed from COD 9008946", "contact_space_group": "Pnma", "spin": "none, so any magnetic order is left out", "terminating_element": null, "segregated_element": null, "method": "Periodic cells of alternating semiconductor and contact, each with two interfaces and its own orientation of the contact, which takes the strain. The learned potential PET-MAD chose each cell's endings and arrangement. Our DFT code then relaxed all but the semiconductor's middle in r²SCAN (PAW, 480 eV). A barrier joins r²SCAN's Fermi level to the bulk's HSE06 band edges through the electrostatic potential in that middle, with spin–orbit coupling in the valence edge. It and the interface energy are means of the cell's two interfaces. The interface energy is against the bulk semiconductor and the strained contact, whose strain energy is the learned potential's, at the chemical potentials given, which are in the middle of any range that is left free, and against the pure element for any added atoms. That with no reservoir has each cell at the potentials that favour it least, of those that the two crystals allow with the difference between the two mixed elements held as given. A relaxation has settled once its forces are under 0.12 eV/Å and the next step promises under 0.03 eV, or once they are under 0.35 eV/Å and two steps have gained under 0.03 eV.", "check_against_measurements": {"summary": "This method failed its comparison with measurements on such contacts. Against 47 published barriers of cleanly laid contacts on III–V crystals, nearly all pure metals and two on an antimony-covered face, it was 0.30 eV off (root mean square), and 0.19 eV too low on average. The difference between two contacts on one crystal was 0.22 eV off, which is worse than the 0.17 eV of predicting none, though the difference between two semiconductors under one metal did beat that. These compounds, the ordered alloys and interface energies are unchecked. So these values are this method's, and aren't known to be a real contact's.", "properties": {}}, "notes": ["every interface is clean and at 0 K; the search lets the outer 3 to 4 Å of each crystal mix, which for a reactive metal can take up most or all of the contact, as that may be only 11 Å thick", "the search is short and can miss the lowest arrangement, and the barriers have no image lowering or band bending", "the k-mesh is shifted to leave out the zone's centre, so states at a band's very edge aren't sampled; a negative barrier means that the Fermi level lies in the band, and its size is rough", "VASP supplied the band edges' small steps from the k-mesh to the true extrema, and the spin–orbit shift", "the two mixed elements' chemical potentials differ as the energies of formation of InP and GaP do, or as nearly as the contact allows", "InGaP₂ is an ordered crystal, which stands for the alloy with equal parts"], "caution": "Some of these results are doubtful; see the notes after them.", "electron_barrier_eV": 0.86, "hole_barrier_eV": 0.87, "hse06_band_gap_eV": 1.73, "interface_energy_J_per_m2": 1.18, "interface_energy_with_no_reservoir_J_per_m2": 2.08, "values_are": "means over the cells", "cells_without_a_result": 0, "barrier_standard_error_eV": 0.08, "barrier_standard_error_is": "from the 0.14 eV by which such a contact's cells usually scatter", "chemical_potentials_against_the_elements_eV": {"In": -0.35, "Ga": -0.64, "P": -0.35, "Ti": -0.9, "B": -0.9}, "cells": [{"contact_face": "(100)", "contact_strains_percent": [4.1, -1.2], "area_angstrom2": 114.3, "formula": "B80Ga35In30P71Ti97", "electron_barrier_eV": 0.73, "hole_barrier_eV": 1.01, "interface_energy_J_per_m2": 1.14, "rough_electron_barriers_at_the_semiconductors_upper_and_lower_faces_from_the_field_in_its_middle_eV": [0.82, 0.64], "depth_of_the_deepest_atom_whose_bonding_differs_from_the_bulks_angstrom": 4.1, "k_mesh": [4, 2, 1], "largest_force_eV_per_angstrom": 0.033, "relaxation_settled": true, "thickest_mixed_layer_angstrom": 1.7, "contact_atoms": 177, "contact_atoms_over_3.6_angstrom_from_the_semiconductors": 130, "structure_from_the_learned_potential": {"lattice_angstrom": [[-8.004, 5.714, 0.0], [-4.002, -11.427, 0.0], [-0.177, 5.969, 43.779]], "species": ["Ti", "Ti", "Ti", "Ti", "Ti", "Ti", "Ti", "Ti", "B", "B", "B", "B", "B", "B", "B", "B", "B", "B", "B", "B", "B", "B", "B", "B", "Ti", "Ti", "Ti", "Ti", "Ti", "Ti", "Ti", "Ti", "Ti", "Ti", "Ti", "Ti", "Ti", "Ti", "Ti", "Ti", "P", "P", "P", "P", "P", "Ga", "Ga", "P", "P", "Ga", "Ga", "Ga", "P", "In", "In", "In", "P", "In", "In", "P", "P", "P", "P", "P", "Ga", "P", "P", "P", "Ga", "Ga", "Ga", "Ga", "In", "In", "In", "In", "In", "P", "P", "P", "P", "P", "Ga", "P", "Ga", "P", "Ga", "P", "Ga", "P", "Ga", "P", "P", "In", "P", "In", "P", "In", "P", "In", "P", "In", "Ga", "P", "Ga", "P", "Ga", "P", "Ga", "P", "Ga", "P", "P", "In", "P", "In", "P", "In", "P", "In", "P", "In", "Ga", "P", "Ga", "P", "Ga", "P", "Ga", "P", "Ga", "P", "P", "In", "P", "In", "P", "In", "P", "In", "P", "In", "Ga", "P", "Ga", "P", "Ga", "P", "Ga", "P", "Ga", "P", "P", "P", "P", "P", "P", "In", "In", "In", "In", "In", "Ti", "Ga", "Ga", "Ga", "Ga", "P", "P", "P", "Ga", "P", "P", "P", "P", "P", "P", "Ti", "Ti", "Ti", "Ti", "Ti", "Ti", "Ti", "Ti", "Ti", "Ti", "Ti", "Ti", "Ti", "Ti", "Ti", "Ti", "B", "B", "B", "B", "B", "B", "B", "B", "B", "B", "B", "B", "B", "B", "B", "B", "Ti", "Ti", "Ti", "Ti", "Ti", "Ti", "Ti", "Ti", "Ti", "Ti", "Ti", "Ti", "Ti", "Ti", "Ti", "Ti", "B", "B", "B", "B", "B", "B", "B", "B", "B", "B", "B", "B", "B", "B", "B", "B", "Ti", "Ti", "Ti", "Ti", "Ti", "Ti", "Ti", "Ti", "Ti", "Ti", "Ti", "Ti", "Ti", "Ti", "Ti", "Ti", "B", "B", "B", "B", "B", "B", "B", "B", "B", "B", "B", "B", "B", "B", "B", "B", "Ti", "Ti", "Ti", "Ti", "Ti", "Ti", "Ti", "Ti", "Ti", "Ti", "Ti", "Ti", "Ti", "Ti", "Ti", "Ti", "B", "B", "B", "B", "B", "B", "B", "B", "B", "B", "B", "B", "B", "B", "B", "B", "Ti", "Ti", "Ti", "Ti", "Ti", "Ti", "Ti", "Ti"], "cartesian_positions_angstrom": [[-7.76, -3.622, -18.736], [-6.762, -0.757, -18.736], [-4.252, -7.895, -18.731], [-1.25, 0.655, -18.723], [-8.751, -6.486, -18.718], [-3.252, -5.03, -18.718], [-2.25, -2.186, -18.711], [-5.757, 2.103, -18.705], [-9.125, -0.012, -17.859], [-10.152, -2.862, -17.838], [-4.636, -1.446, -17.827], [-6.638, -7.146, -17.808], [-8.109, 2.847, -17.81], [-3.67, 1.41, -17.803], [-11.152, -5.72, -17.805], [-5.649, -4.293, -17.786], [-6.023, -2.59, -17.5], [-10.499, -1.161, -17.484], [-9.46, 1.71, -17.476], [-5.004, 0.276, -17.463], [-7.013, -5.442, -17.452], [-3.505, -9.708, -17.444], [-8.492, 4.547, -17.426], [-8.019, -8.305, -17.392], [-5.896, -9.021, -16.706], [-9.371, -4.728, -16.686], [-2.875, -0.423, -16.633], [-8.391, -1.839, -16.632], [-4.849, -6.115, -16.607], [-7.392, 0.98, -16.605], [-6.325, 3.897, -16.586], [-3.885, -3.249, -16.592], [-2.154, -5.373, -15.844], [-5.692, -1.106, -15.83], [-0.205, 0.349, -15.747], [-6.748, -3.922, -15.704], [-3.097, -8.2, -15.708], [-7.532, -6.838, -15.672], [-1.08, -2.571, -15.669], [-4.648, 1.653, -15.628], [-5.373, -7.813, -14.736], [-6.886, 2.412, -14.637], [-9.01, -3.356, -14.636], [-2.347, 1.045, -14.599], [-4.978, -2.855, -14.321], [-9.729, -5.867, -14.332], [-7.985, -0.522, -14.309], [-5.841, -5.594, -14.287], [-2.871, -3.686, -14.203], [-3.554, -6.123, -13.818], [-4.276, -0.325, -13.81], [-8.108, 4.778, -13.629], [-8.237, -6.972, -12.358], [-6.115, -8.536, -12.245], [-9.847, -2.908, -12.134], [-5.976, 2.625, -12.135], [-7.923, -1.229, -12.031], [-5.929, -2.781, -11.906], [-2.143, -2.886, -11.85], [-3.914, -7.199, -11.768], [-3.965, -1.193, -11.678], [-8.014, 4.054, -11.495], [-9.983, -4.447, -10.117], [-6.016, -4.528, -10.098], [-8.06, -5.825, -10.168], [-2.0, 1.409, -10.093], [-5.972, 1.288, -9.988], [-2.016, -4.506, -9.956], [-7.967, -0.01, -9.981], [-8.039, 5.776, -9.917], [-3.978, -5.806, -9.889], [-3.943, 0.1, -9.783], [-6.009, -2.926, -8.058], [-9.982, -2.904, -8.05], [-6.012, 2.888, -8.008], [-6.017, -8.56, -8.009], [-1.977, -2.863, -7.998], [-8.006, -7.005, -8.066], [-7.986, -1.341, -8.017], [-8.012, 4.44, -7.96], [-4.001, -1.35, -7.944], [-3.991, -7.076, -7.926], [-8.004, -5.714, -6.003], [-6.003, 1.308, -6.003], [-8.004, 0.0, -6.003], [-10.005, -4.406, -6.003], [-4.002, -5.714, -6.003], [-2.001, 1.308, -6.003], [-4.002, 0.0, -6.003], [-6.003, -4.406, -6.003], [0.0, 0.0, -6.003], [-2.001, -4.406, -6.003], [-8.004, -7.021, -4.002], [-6.003, 2.857, -4.002], [-8.004, -1.308, -4.002], [-10.005, -2.857, -4.002], [-4.002, -7.021, -4.002], [-6.003, -8.57, -4.002], [-4.002, -1.308, -4.002], [-6.003, -2.857, -4.002], [-8.004, 4.406, -4.002], [-2.001, -2.857, -4.002], [-8.004, -5.714, -2.001], [-6.003, 1.308, -2.001], [-8.004, 0.0, -2.001], [-10.005, -4.406, -2.001], [-4.002, -5.714, -2.001], [-2.001, 1.308, -2.001], [-4.002, 0.0, -2.001], [-6.003, -4.406, -2.001], [0.0, 0.0, -2.001], [-2.001, -4.406, -2.001], [-8.004, -7.021, 0.0], [-6.003, 2.857, 0.0], [-8.004, -1.308, 0.0], [-10.005, -2.857, 0.0], [-4.002, -7.021, 0.0], [-6.003, -8.57, 0.0], [-4.002, -1.308, 0.0], [-6.003, -2.857, 0.0], [-8.004, 4.406, 0.0], [-2.001, -2.857, 0.0], [-8.004, -5.714, 2.001], [-6.003, 1.308, 2.001], [-8.004, 0.0, 2.001], [-10.005, -4.406, 2.001], [-4.002, -5.714, 2.001], [-2.001, 1.308, 2.001], [-4.002, 0.0, 2.001], [-6.003, -4.406, 2.001], [0.0, 0.0, 2.001], [-2.001, -4.406, 2.001], [-8.004, -7.021, 4.002], [-6.003, 2.857, 4.002], [-8.004, -1.308, 4.002], [-10.005, -2.857, 4.002], [-4.002, -7.021, 4.002], [-6.003, -8.57, 4.002], [-4.002, -1.308, 4.002], [-6.003, -2.857, 4.002], [-8.004, 4.406, 4.002], [-2.001, -2.857, 4.002], [-8.004, -5.714, 6.003], [-6.003, 1.308, 6.003], [-8.004, 0.0, 6.003], [-10.005, -4.406, 6.003], [-4.002, -5.714, 6.003], [-2.001, 1.308, 6.003], [-4.002, 0.0, 6.003], [-6.003, -4.406, 6.003], [0.0, 0.0, 6.003], [-2.001, -4.406, 6.003], [-8.01, -7.046, 7.881], [-8.079, 4.218, 7.834], [-8.103, -1.268, 7.947], [-3.828, -6.884, 8.042], [-4.019, -1.438, 8.073], [-6.048, -2.945, 8.063], [-5.901, -8.585, 8.14], [-5.962, 2.741, 8.134], [-2.119, -3.167, 8.309], [-9.874, -3.192, 8.294], [-9.924, -0.239, 9.542], [-8.464, -5.325, 9.421], [-8.11, 5.469, 9.774], [-7.154, -0.729, 10.002], [-4.463, -5.502, 10.128], [-5.189, 1.312, 10.245], [-6.482, -4.256, 10.371], [-2.184, 0.674, 10.396], [-4.061, -0.966, 10.475], [-5.391, -7.817, 10.721], [-7.513, -7.422, 10.894], [-10.365, -4.895, 11.122], [-8.487, 1.054, 11.076], [-9.434, -2.011, 11.084], [-7.47, 3.704, 11.205], [-2.733, -4.103, 11.972], [-1.65, -1.223, 12.041], [-4.584, -9.797, 12.042], [-8.2, -5.481, 12.108], [-7.179, -2.59, 12.082], [-5.295, 3.037, 12.087], [-6.215, 0.207, 12.125], [-3.587, -6.967, 12.13], [-3.403, 0.934, 12.789], [-5.43, -4.772, 12.909], [-9.938, -3.36, 13.028], [-4.43, -1.913, 12.983], [-10.964, -6.217, 13.125], [-8.979, -0.477, 13.034], [-6.413, -7.63, 13.047], [-8.007, 2.34, 13.086], [-2.316, -2.617, 13.768], [-1.298, 0.239, 13.79], [-3.302, -5.457, 13.801], [-7.819, -4.02, 13.826], [-8.848, -6.894, 13.859], [-6.833, -1.172, 13.839], [-5.856, 1.68, 13.852], [-4.282, -8.333, 13.837], [-2.688, -0.882, 14.122], [-5.675, -9.485, 14.121], [-3.691, -3.754, 14.132], [-4.668, -6.601, 14.161], [-9.172, -5.182, 14.234], [-8.175, -2.323, 14.216], [-6.184, 3.375, 14.245], [-7.188, 0.523, 14.24], [-4.055, 2.689, 15.057], [-5.043, -0.151, 15.055], [-6.05, -3.013, 15.06], [-7.052, -5.851, 15.066], [-11.575, -4.436, 15.109], [-10.563, -1.571, 15.096], [-8.595, 4.138, 15.112], [-9.589, 1.281, 15.098], [-4.321, -5.139, 15.954], [-7.818, -0.865, 15.994], [-5.329, -8.004, 15.951], [-8.812, -3.718, 15.992], [-2.325, 0.565, 15.944], [-9.824, -6.576, 16.006], [-3.324, -2.285, 15.943], [-6.82, 1.99, 16.005], [-9.93, -0.185, 16.877], [-5.426, -1.613, 16.855], [-10.923, -3.043, 16.877], [-6.426, -4.468, 16.857], [-7.931, 5.528, 16.882], [-7.428, -7.328, 16.858], [-8.932, 2.67, 16.88], [-4.425, 1.241, 16.85], [-6.067, -6.179, 17.206], [-9.574, -1.892, 17.227], [-7.069, -9.037, 17.202], [-10.574, -4.748, 17.231], [-4.068, -0.466, 17.203], [-7.579, 3.82, 17.231], [-5.067, -3.32, 17.205], [-8.579, 0.964, 17.229], [-3.678, -6.932, 18.115], [-7.17, -2.65, 18.121], [-4.68, -9.788, 18.113], [-8.17, -5.508, 18.121], [-1.682, -1.218, 18.113], [-5.168, 3.062, 18.121], [-2.681, -4.075, 18.114], [-6.169, 0.205, 18.121], [-5.423, -4.79, 18.993], [-8.927, -0.506, 19.005], [-6.422, -7.648, 18.993], [-9.925, -3.361, 19.006], [-3.422, 0.923, 18.991], [-10.926, -6.219, 19.005], [-4.423, -1.933, 18.993], [-7.926, 2.351, 19.005], [-3.322, -5.464, 19.894], [-6.822, -1.179, 19.897], [-4.321, -8.32, 19.893], [-7.822, -4.036, 19.898], [-1.322, 0.251, 19.892], [-8.822, -6.893, 19.898], [-2.323, -2.607, 19.893], [-5.822, 1.678, 19.898], [-4.676, -6.614, 20.249], [-8.176, -2.33, 20.253], [-5.677, -9.47, 20.247], [-9.176, -5.186, 20.253], [-2.676, -0.9, 20.247], [-6.174, 3.384, 20.252], [-3.677, -3.757, 20.249], [-7.176, 0.527, 20.253], [-10.573, -1.576, 21.144], [-6.07, -3.006, 21.142], [-11.574, -4.431, 21.142], [-7.069, -5.862, 21.142], [-8.575, 4.138, 21.14], [-4.068, 2.708, 21.142], [-9.575, 1.279, 21.142], [-5.07, -0.148, 21.142], [-4.319, -5.148, 22.031], [-7.819, -0.865, 22.034], [-5.318, -8.003, 22.03], [-8.819, -3.719, 22.034], [-2.319, 0.568, 22.027], [-9.82, -6.576, 22.032], [-3.321, -2.292, 22.028], [-6.819, 1.991, 22.034], [-9.929, -0.189, 22.924], [-5.432, -1.614, 22.921], [-10.925, -3.041, 22.924], [-6.43, -4.47, 22.927], [-7.926, 5.529, 22.914], [-7.426, -7.328, 22.922], [-8.932, 2.668, 22.915], [-4.425, 1.243, 22.925], [-6.07, -6.181, 23.273], [-9.57, -1.897, 23.279], [-7.067, -9.033, 23.274], [-10.571, -4.748, 23.272], [-4.07, -0.465, 23.271], [-7.577, 3.82, 23.265], [-5.074, -3.321, 23.271], [-8.574, 0.96, 23.27], [-3.671, -6.934, 24.183], [-7.176, -2.65, 24.189], [-4.668, -9.781, 24.164], [-8.178, -5.505, 24.174], [-1.677, -1.221, 24.158], [-5.171, 3.059, 24.177], [-2.675, -4.082, 24.172], [-6.174, 0.203, 24.178]]}, "structure_relaxed_in_r2scan": {"lattice_angstrom": [[-8.004, 5.714, 0.0], [-4.002, -11.427, 0.0], [-0.159, 5.958, 43.803]], "species": ["Ti", "Ti", "Ti", "Ti", "Ti", "Ti", "Ti", "Ti", "B", "B", "B", "B", "B", "B", "B", "B", "B", "B", "B", "B", "B", "B", "B", "B", "Ti", "Ti", "Ti", "Ti", "Ti", "Ti", "Ti", "Ti", "Ti", "Ti", "Ti", "Ti", "Ti", "Ti", "Ti", "Ti", "P", "P", "P", "P", "P", "Ga", "Ga", "P", "P", "Ga", "Ga", "Ga", "P", "In", "In", "In", "P", "In", "In", "P", "P", "P", "P", "P", "Ga", "P", "P", "P", "Ga", "Ga", "Ga", "Ga", "In", "In", "In", "In", "In", "P", "P", "P", "P", "P", "Ga", "P", "Ga", "P", "Ga", "P", "Ga", "P", "Ga", "P", "P", "In", "P", "In", "P", "In", "P", "In", "P", "In", "Ga", "P", "Ga", "P", "Ga", "P", "Ga", "P", "Ga", "P", "P", "In", "P", "In", "P", "In", "P", "In", "P", "In", "Ga", "P", "Ga", "P", "Ga", "P", "Ga", "P", "Ga", "P", "P", "In", "P", "In", "P", "In", "P", "In", "P", "In", "Ga", "P", "Ga", "P", "Ga", "P", "Ga", "P", "Ga", "P", "P", "P", "P", "P", "P", "In", "In", "In", "In", "In", "Ti", "Ga", "Ga", "Ga", "Ga", "P", "P", "P", "Ga", "P", "P", "P", "P", "P", "P", "Ti", "Ti", "Ti", "Ti", "Ti", "Ti", "Ti", "Ti", "Ti", "Ti", "Ti", "Ti", "Ti", "Ti", "Ti", "Ti", "B", "B", "B", "B", "B", "B", "B", "B", "B", "B", "B", "B", "B", "B", "B", "B", "Ti", "Ti", "Ti", "Ti", "Ti", "Ti", "Ti", "Ti", "Ti", "Ti", "Ti", "Ti", "Ti", "Ti", "Ti", "Ti", "B", "B", "B", "B", "B", "B", "B", "B", "B", "B", "B", "B", "B", "B", "B", "B", "Ti", "Ti", "Ti", "Ti", "Ti", "Ti", "Ti", "Ti", "Ti", "Ti", "Ti", "Ti", "Ti", "Ti", "Ti", "Ti", "B", "B", "B", "B", "B", "B", "B", "B", "B", "B", "B", "B", "B", "B", "B", "B", "Ti", "Ti", "Ti", "Ti", "Ti", "Ti", "Ti", "Ti", "Ti", "Ti", "Ti", "Ti", "Ti", "Ti", "Ti", "Ti", "B", "B", "B", "B", "B", "B", "B", "B", "B", "B", "B", "B", "B", "B", "B", "B", "Ti", "Ti", "Ti", "Ti", "Ti", "Ti", "Ti", "Ti"], "cartesian_positions_angstrom": [[-7.784, -3.616, -18.746], [-6.78, -0.751, -18.761], [-4.28, -7.888, -18.746], [-1.272, 0.663, -18.741], [-8.771, -6.472, -18.734], [-3.274, -5.025, -18.743], [-2.268, -2.18, -18.727], [-5.782, 2.106, -18.735], [-9.159, -0.003, -17.892], [-10.186, -2.855, -17.852], [-4.659, -1.446, -17.855], [-6.665, -7.136, -17.821], [-8.138, 2.855, -17.842], [-3.696, 1.421, -17.826], [-11.178, -5.712, -17.829], [-5.692, -4.279, -17.792], [-6.047, -2.574, -17.511], [-10.519, -1.15, -17.511], [-9.486, 1.714, -17.502], [-5.018, 0.278, -17.494], [-7.039, -5.429, -17.458], [-3.526, -9.701, -17.46], [-8.5, 4.543, -17.455], [-8.043, -8.3, -17.407], [-5.931, -9.03, -16.701], [-9.412, -4.726, -16.702], [-2.896, -0.422, -16.653], [-8.402, -1.821, -16.669], [-4.843, -6.091, -16.636], [-7.416, 0.985, -16.644], [-6.338, 3.897, -16.615], [-3.899, -3.259, -16.587], [-2.15, -5.389, -15.87], [-5.69, -1.069, -15.858], [-0.221, 0.326, -15.771], [-6.784, -3.883, -15.706], [-3.107, -8.162, -15.709], [-7.547, -6.84, -15.676], [-1.052, -2.599, -15.689], [-4.661, 1.629, -15.645], [-5.406, -7.795, -14.735], [-6.87, 2.389, -14.677], [-9.049, -3.352, -14.646], [-2.348, 0.984, -14.625], [-4.992, -2.774, -14.332], [-9.738, -5.873, -14.331], [-8.024, -0.609, -14.331], [-5.822, -5.571, -14.348], [-2.843, -3.696, -14.21], [-3.544, -6.072, -13.792], [-4.383, -0.225, -13.729], [-8.111, 4.782, -13.645], [-8.21, -6.967, -12.342], [-6.087, -8.527, -12.249], [-9.819, -2.893, -12.098], [-5.924, 2.595, -12.186], [-7.916, -1.216, -12.014], [-5.915, -2.768, -11.883], [-2.125, -2.895, -11.872], [-3.897, -7.191, -11.765], [-3.943, -1.203, -11.665], [-7.981, 4.031, -11.517], [-9.965, -4.458, -10.104], [-6.002, -4.538, -10.093], [-8.045, -5.848, -10.161], [-1.982, 1.396, -10.096], [-5.96, 1.295, -9.996], [-2.008, -4.492, -9.947], [-7.96, 0.008, -9.973], [-8.018, 5.752, -9.938], [-3.958, -5.807, -9.886], [-3.938, 0.091, -9.778], [-6.006, -2.929, -8.067], [-9.973, -2.905, -8.057], [-6.005, 2.886, -8.018], [-6.004, -8.569, -8.02], [-1.973, -2.856, -8.001], [-7.996, -7.014, -8.048], [-7.981, -1.338, -8.011], [-8.005, 4.439, -7.959], [-4.001, -1.352, -7.931], [-3.981, -7.077, -7.92], [-8.004, -5.714, -6.003], [-6.003, 1.308, -6.003], [-8.004, 0.0, -6.003], [-10.005, -4.406, -6.003], [-4.002, -5.714, -6.003], [-2.001, 1.308, -6.003], [-4.002, 0.0, -6.003], [-6.003, -4.406, -6.003], [0.0, 0.0, -6.003], [-2.001, -4.406, -6.003], [-8.004, -7.021, -4.002], [-6.003, 2.857, -4.002], [-8.004, -1.308, -4.002], [-10.005, -2.857, -4.002], [-4.002, -7.021, -4.002], [-6.003, -8.57, -4.002], [-4.002, -1.308, -4.002], [-6.003, -2.857, -4.002], [-8.004, 4.406, -4.002], [-2.001, -2.857, -4.002], [-8.004, -5.714, -2.001], [-6.003, 1.308, -2.001], [-8.004, 0.0, -2.001], [-10.005, -4.406, -2.001], [-4.002, -5.714, -2.001], [-2.001, 1.308, -2.001], [-4.002, 0.0, -2.001], [-6.003, -4.406, -2.001], [0.0, 0.0, -2.001], [-2.001, -4.406, -2.001], [-8.004, -7.021, 0.0], [-6.003, 2.857, 0.0], [-8.004, -1.308, 0.0], [-10.005, -2.857, 0.0], [-4.002, -7.021, 0.0], [-6.003, -8.57, 0.0], [-4.002, -1.308, 0.0], [-6.003, -2.857, 0.0], [-8.004, 4.406, 0.0], [-2.001, -2.857, 0.0], [-8.004, -5.714, 2.001], [-6.003, 1.308, 2.001], [-8.004, 0.0, 2.001], [-10.005, -4.406, 2.001], [-4.002, -5.714, 2.001], [-2.001, 1.308, 2.001], [-4.002, 0.0, 2.001], [-6.003, -4.406, 2.001], [0.0, 0.0, 2.001], [-2.001, -4.406, 2.001], [-8.004, -7.021, 4.002], [-6.003, 2.857, 4.002], [-8.004, -1.308, 4.002], [-10.005, -2.857, 4.002], [-4.002, -7.021, 4.002], [-6.003, -8.57, 4.002], [-4.002, -1.308, 4.002], [-6.003, -2.857, 4.002], [-8.004, 4.406, 4.002], [-2.001, -2.857, 4.002], [-8.004, -5.714, 6.003], [-6.003, 1.308, 6.003], [-8.004, 0.0, 6.003], [-10.005, -4.406, 6.003], [-4.002, -5.714, 6.003], [-2.001, 1.308, 6.003], [-4.002, 0.0, 6.003], [-6.003, -4.406, 6.003], [0.0, 0.0, 6.003], [-2.001, -4.406, 6.003], [-7.989, -7.02, 7.9], [-8.071, 4.219, 7.863], [-8.048, -1.269, 7.941], [-3.789, -6.831, 8.05], [-4.021, -1.446, 8.086], [-6.038, -2.955, 8.061], [-5.852, -8.507, 8.099], [-5.928, 2.774, 8.104], [-2.151, -3.198, 8.34], [-9.851, -3.177, 8.274], [-9.924, -0.306, 9.568], [-8.468, -5.254, 9.413], [-8.122, 5.467, 9.811], [-7.151, -0.712, 10.019], [-4.482, -5.54, 10.162], [-5.21, 1.332, 10.235], [-6.461, -4.241, 10.37], [-2.2, 0.637, 10.406], [-4.095, -1.006, 10.487], [-5.406, -7.823, 10.701], [-7.53, -7.461, 10.924], [-10.383, -4.89, 11.122], [-8.552, 1.057, 11.085], [-9.442, -2.038, 11.116], [-7.514, 3.677, 11.233], [-2.783, -4.112, 11.973], [-1.685, -1.243, 12.054], [-4.583, -9.816, 12.046], [-8.242, -5.479, 12.108], [-7.18, -2.598, 12.084], [-5.346, 3.041, 12.072], [-6.218, 0.21, 12.128], [-3.588, -6.992, 12.124], [-3.406, 0.936, 12.761], [-5.442, -4.794, 12.923], [-9.952, -3.377, 13.036], [-4.438, -1.926, 13.004], [-10.973, -6.224, 13.116], [-8.969, -0.489, 13.03], [-6.414, -7.637, 13.04], [-8.028, 2.316, 13.102], [-2.326, -2.633, 13.785], [-1.298, 0.224, 13.796], [-3.308, -5.472, 13.801], [-7.823, -4.033, 13.83], [-8.853, -6.905, 13.866], [-6.839, -1.184, 13.844], [-5.863, 1.674, 13.852], [-4.28, -8.351, 13.839], [-2.689, -0.893, 14.134], [-5.668, -9.497, 14.124], [-3.691, -3.774, 14.143], [-4.656, -6.624, 14.172], [-9.173, -5.2, 14.24], [-8.165, -2.34, 14.222], [-6.187, 3.367, 14.256], [-7.184, 0.511, 14.245], [-4.066, 2.68, 15.059], [-5.051, -0.153, 15.064], [-6.056, -3.028, 15.073], [-7.058, -5.862, 15.065], [-11.582, -4.453, 15.116], [-10.562, -1.585, 15.102], [-8.602, 4.128, 15.113], [-9.581, 1.265, 15.105], [-4.32, -5.159, 15.955], [-7.818, -0.878, 15.994], [-5.321, -8.018, 15.95], [-8.81, -3.727, 15.995], [-2.326, 0.557, 15.944], [-9.822, -6.591, 16.004], [-3.326, -2.297, 15.941], [-6.815, 1.976, 16.012], [-9.928, -0.197, 16.882], [-5.426, -1.622, 16.858], [-10.92, -3.056, 16.882], [-6.423, -4.481, 16.861], [-7.928, 5.515, 16.888], [-7.43, -7.338, 16.856], [-8.927, 2.656, 16.882], [-4.426, 1.231, 16.854], [-6.072, -6.191, 17.211], [-9.578, -1.903, 17.233], [-7.073, -9.045, 17.207], [-10.576, -4.76, 17.238], [-4.07, -0.476, 17.21], [-7.585, 3.812, 17.237], [-5.068, -3.331, 17.214], [-8.582, 0.953, 17.238], [-3.688, -6.939, 18.114], [-7.177, -2.652, 18.12], [-4.686, -9.79, 18.112], [-8.182, -5.512, 18.122], [-1.691, -1.224, 18.114], [-5.174, 3.059, 18.121], [-2.689, -4.078, 18.115], [-6.18, 0.199, 18.123], [-5.434, -4.795, 19.0], [-8.937, -0.51, 19.014], [-6.433, -7.653, 18.995], [-9.933, -3.368, 19.012], [-3.431, 0.919, 18.994], [-10.938, -6.223, 19.013], [-4.432, -1.938, 18.996], [-7.934, 2.343, 19.01], [-3.326, -5.471, 19.896], [-6.826, -1.187, 19.9], [-4.326, -8.327, 19.895], [-7.825, -4.044, 19.899], [-1.324, 0.242, 19.892], [-8.825, -6.901, 19.897], [-2.326, -2.615, 19.895], [-5.826, 1.669, 19.9], [-4.676, -6.622, 20.253], [-8.173, -2.338, 20.258], [-5.676, -9.479, 20.251], [-9.173, -5.196, 20.257], [-2.676, -0.909, 20.25], [-6.172, 3.373, 20.255], [-3.676, -3.765, 20.253], [-7.175, 0.518, 20.257], [-10.57, -1.583, 21.15], [-6.068, -3.018, 21.151], [-11.57, -4.441, 21.14], [-7.064, -5.867, 21.148], [-8.572, 4.128, 21.142], [-4.066, 2.694, 21.145], [-9.572, 1.266, 21.147], [-5.067, -0.156, 21.148], [-4.318, -5.156, 22.033], [-7.814, -0.874, 22.038], [-5.315, -8.014, 22.034], [-8.814, -3.727, 22.036], [-2.317, 0.559, 22.03], [-9.817, -6.586, 22.035], [-3.32, -2.3, 22.031], [-6.815, 1.982, 22.038], [-9.932, -0.194, 22.932], [-5.434, -1.62, 22.932], [-10.926, -3.049, 22.927], [-6.431, -4.478, 22.935], [-7.93, 5.521, 22.916], [-7.426, -7.337, 22.931], [-8.93, 2.66, 22.923], [-4.426, 1.236, 22.934], [-6.077, -6.188, 23.284], [-9.578, -1.9, 23.285], [-7.073, -9.04, 23.281], [-10.578, -4.754, 23.275], [-4.074, -0.471, 23.283], [-7.58, 3.812, 23.27], [-5.076, -3.328, 23.286], [-8.578, 0.955, 23.281], [-3.681, -6.94, 24.177], [-7.186, -2.65, 24.192], [-4.676, -9.782, 24.162], [-8.186, -5.511, 24.171], [-1.68, -1.229, 24.155], [-5.181, 3.063, 24.178], [-2.683, -4.078, 24.179], [-6.185, 0.202, 24.192]]}}, {"contact_face": "(101)", "contact_strains_percent": [1.8, -3.2], "area_angstrom2": 91.5, "formula": "B48Ga28In27P56Ti58", "electron_barrier_eV": 0.87, "hole_barrier_eV": 0.86, "interface_energy_J_per_m2": 1.05, "rough_electron_barriers_at_the_semiconductors_upper_and_lower_faces_from_the_field_in_its_middle_eV": [0.79, 0.96], "k_mesh": [4, 2, 1], "largest_force_eV_per_angstrom": 0.077, "relaxation_settled": true, "thickest_mixed_layer_angstrom": 1.8, "contact_atoms": 106, "contact_atoms_over_3.6_angstrom_from_the_semiconductors": 64, "structure_from_the_learned_potential": {"lattice_angstrom": [[-8.004, 0.0, 0.0], [-4.002, -11.427, 0.0], [0.593, -4.885, 40.207]], "species": ["Ti", "Ti", "Ti", "Ti", "B", "B", "B", "B", "B", "B", "B", "B", "B", "B", "B", "B", "B", "B", "B", "B", "Ti", "Ti", "Ti", "Ti", "Ti", "Ti", "Ti", "Ti", "Ti", "Ti", "Ti", "Ti", "P", "P", "In", "In", "P", "P", "P", "Ti", "In", "P", "Ga", "Ga", "P", "Ga", "Ga", "P", "In", "In", "In", "In", "P", "P", "P", "Ga", "P", "Ga", "P", "Ga", "P", "Ga", "P", "P", "In", "P", "In", "P", "In", "P", "In", "Ga", "P", "Ga", "P", "Ga", "P", "Ga", "P", "P", "In", "P", "In", "P", "In", "P", "In", "Ga", "P", "Ga", "P", "Ga", "P", "Ga", "P", "P", "In", "P", "In", "P", "In", "P", "In", "Ga", "P", "Ga", "P", "Ga", "P", "Ga", "P", "P", "P", "P", "P", "In", "In", "In", "In", "Ga", "Ga", "Ga", "Ga", "P", "P", "P", "P", "In", "P", "P", "P", "In", "In", "In", "Ga", "Ga", "Ga", "P", "P", "P", "P", "P", "Ti", "P", "Ga", "Ti", "Ti", "Ti", "Ti", "Ti", "Ti", "Ti", "Ti", "Ti", "Ti", "Ti", "Ti", "B", "B", "B", "B", "B", "B", "B", "B", "B", "B", "B", "B", "B", "B", "B", "B", "Ti", "Ti", "Ti", "Ti", "Ti", "Ti", "Ti", "Ti", "Ti", "Ti", "Ti", "Ti", "Ti", "Ti", "Ti", "Ti", "B", "B", "B", "B", "B", "B", "B", "B", "B", "B", "B", "B", "B", "B", "B", "B", "Ti", "Ti", "Ti", "Ti", "Ti", "Ti", "Ti", "Ti", "Ti", "Ti", "Ti", "Ti"], "cartesian_positions_angstrom": [[-7.163, -6.951, -15.772], [-8.145, -4.099, -15.747], [-6.174, -9.819, -15.766], [-1.149, -1.256, -15.747], [-3.302, -0.49, -15.569], [-9.301, -6.201, -15.557], [-8.304, -9.045, -15.564], [-2.284, -3.346, -15.539], [-4.053, -8.955, -15.304], [-7.031, -0.387, -15.276], [-6.032, -3.24, -15.246], [-5.054, -6.114, -15.235], [-4.294, -10.701, -14.768], [-5.321, -7.832, -14.732], [-7.273, -2.105, -14.707], [-6.305, -4.977, -14.669], [-8.029, -10.576, -14.704], [-9.008, -7.705, -14.691], [-3.018, -2.011, -14.666], [-1.989, -4.849, -14.667], [-4.162, -4.118, -14.409], [-10.182, -9.776, -14.362], [-3.155, -6.98, -14.339], [-5.15, -1.217, -14.326], [-8.298, -5.814, -13.481], [-2.395, -0.152, -13.462], [-7.383, -8.685, -13.428], [-1.284, -2.945, -13.417], [-4.651, -9.252, -13.099], [-5.605, -6.359, -12.898], [-7.479, -0.519, -12.909], [-6.291, -3.402, -12.841], [-3.669, -2.381, -12.665], [-8.754, -10.746, -12.657], [-2.942, -5.175, -12.169], [-10.342, -8.219, -11.78], [-7.838, -7.215, -11.527], [-7.993, -2.464, -11.461], [-5.489, -10.911, -11.3], [-3.664, -0.63, -10.896], [-5.603, -8.353, -10.654], [-6.044, -4.454, -10.295], [-9.686, -10.55, -10.099], [-7.74, -0.55, -10.046], [-2.118, -4.597, -9.862], [-8.014, -5.704, -9.714], [-4.194, -5.791, -9.583], [-4.017, -1.16, -8.26], [-10.006, -8.675, -8.17], [-5.904, -2.918, -8.127], [-2.113, -2.812, -8.003], [-6.102, -8.65, -8.003], [-7.997, -1.436, -7.916], [-8.053, -7.075, -7.839], [-4.03, -7.186, -7.765], [-8.004, -5.714, -6.003], [-10.005, -10.119, -6.003], [-4.002, -5.714, -6.003], [-6.003, -10.119, -6.003], [-4.002, 0.0, -6.003], [-6.003, -4.406, -6.003], [0.0, 0.0, -6.003], [-2.001, -4.406, -6.003], [-8.004, -7.021, -4.002], [-10.005, -8.57, -4.002], [-4.002, -7.021, -4.002], [-6.003, -8.57, -4.002], [-4.002, -1.308, -4.002], [-6.003, -2.857, -4.002], [-8.004, -1.308, -4.002], [-2.001, -2.857, -4.002], [-8.004, -5.714, -2.001], [-10.005, -10.119, -2.001], [-4.002, -5.714, -2.001], [-6.003, -10.119, -2.001], [-4.002, 0.0, -2.001], [-6.003, -4.406, -2.001], [0.0, 0.0, -2.001], [-2.001, -4.406, -2.001], [-8.004, -7.021, 0.0], [-10.005, -8.57, 0.0], [-4.002, -7.021, 0.0], [-6.003, -8.57, 0.0], [-4.002, -1.308, 0.0], [-6.003, -2.857, 0.0], [-8.004, -1.308, 0.0], [-2.001, -2.857, 0.0], [-8.004, -5.714, 2.001], [-10.005, -10.119, 2.001], [-4.002, -5.714, 2.001], [-6.003, -10.119, 2.001], [-4.002, 0.0, 2.001], [-6.003, -4.406, 2.001], [0.0, 0.0, 2.001], [-2.001, -4.406, 2.001], [-8.004, -7.021, 4.002], [-10.005, -8.57, 4.002], [-4.002, -7.021, 4.002], [-6.003, -8.57, 4.002], [-4.002, -1.308, 4.002], [-6.003, -2.857, 4.002], [-8.004, -1.308, 4.002], [-2.001, -2.857, 4.002], [-8.004, -5.714, 6.003], [-10.005, -10.119, 6.003], [-4.002, -5.714, 6.003], [-6.003, -10.119, 6.003], [-4.002, 0.0, 6.003], [-6.003, -4.406, 6.003], [0.0, 0.0, 6.003], [-2.001, -4.406, 6.003], [-3.982, -1.322, 7.966], [-8.0, -1.313, 7.978], [-3.994, -7.053, 7.989], [-8.048, -6.995, 8.013], [-6.038, -8.547, 8.004], [-5.995, -2.846, 7.996], [-1.988, -2.89, 8.028], [-9.996, -8.64, 8.074], [-4.008, -5.68, 9.922], [-8.017, -0.005, 9.96], [-8.031, -5.605, 9.959], [-3.92, -0.206, 10.061], [-6.011, -10.166, 9.978], [-6.018, -4.368, 10.02], [-9.933, -10.248, 10.129], [-2.083, -4.324, 10.134], [-2.821, -2.299, 11.706], [-8.277, -1.444, 11.804], [-7.822, -7.079, 11.814], [-3.931, -6.945, 11.92], [-5.795, -8.649, 11.956], [-9.924, -8.525, 12.013], [-6.057, -2.807, 12.053], [-7.343, -6.167, 13.864], [-0.416, -0.61, 13.948], [-4.327, -5.937, 14.106], [-7.316, -3.832, 14.261], [-5.368, -9.656, 14.289], [-9.269, -9.299, 14.443], [-2.89, -3.994, 14.436], [-3.931, -0.837, 14.452], [-4.999, -2.953, 14.735], [-10.43, -7.489, 15.066], [-6.106, -0.182, 15.138], [-7.206, -10.369, 15.745], [-9.076, -4.83, 15.748], [-2.169, -1.906, 15.768], [-8.066, -7.59, 15.918], [-4.991, -7.944, 16.069], [-6.295, -5.285, 16.153], [-7.427, -2.336, 16.181], [-4.438, -10.9, 16.245], [-3.548, -4.121, 17.025], [-9.649, -9.706, 17.051], [-4.552, -1.228, 17.057], [-2.534, -6.907, 17.33], [-5.668, -3.309, 17.296], [-6.688, -0.428, 17.425], [-4.669, -6.18, 17.498], [-3.719, -9.044, 17.543], [-1.39, -3.216, 17.492], [-2.42, -0.329, 17.499], [-8.378, -6.067, 17.582], [-7.468, -8.959, 17.594], [-2.684, -2.092, 18.025], [-9.649, -4.918, 18.05], [-7.719, -10.656, 18.052], [-8.662, -7.799, 18.118], [-6.402, -1.976, 18.265], [-5.405, -4.826, 18.285], [-4.425, -7.697, 18.376], [-11.425, -10.547, 18.358], [-7.527, -4.062, 18.526], [-0.547, -1.213, 18.527], [-6.531, -6.948, 18.554], [-5.57, -9.791, 18.563], [-10.632, -8.621, 19.522], [-3.642, -5.738, 19.511], [-5.641, -0.049, 19.455], [-4.644, -2.901, 19.426], [-7.942, -9.14, 19.876], [-8.938, -6.263, 19.873], [-2.946, -0.565, 19.836], [-1.933, -3.404, 19.834], [-4.072, -10.827, 20.774], [-5.076, -7.969, 20.786], [-7.074, -2.253, 20.743], [-6.075, -5.105, 20.758], [-7.195, -7.202, 21.039], [-8.196, -4.34, 21.021], [-6.193, -10.058, 21.033], [-1.194, -1.485, 21.016], [-9.924, -9.956, 21.253], [-2.926, -7.094, 21.267], [-4.924, -1.384, 21.224], [-3.928, -4.232, 21.236], [-3.199, -8.83, 21.769], [-4.205, -5.97, 21.76], [-6.198, -0.259, 21.742], [-5.2, -3.109, 21.73], [-1.927, -0.154, 21.962], [-6.925, -8.725, 21.983], [-8.928, -3.007, 21.956], [-7.926, -5.865, 21.972], [-9.05, -7.958, 22.248], [-2.05, -5.098, 22.231], [-8.051, -10.816, 22.228], [-3.051, -2.242, 22.218], [-5.182, -9.654, 23.166], [-6.183, -6.8, 23.156], [-8.192, -1.081, 23.139], [-7.187, -3.945, 23.131], [-10.483, -10.174, 23.523], [-3.491, -7.309, 23.531], [-5.489, -1.589, 23.502], [-4.496, -4.45, 23.51]]}, "structure_relaxed_in_r2scan": {"lattice_angstrom": [[-8.004, 0.0, 0.0], [-4.002, -11.427, 0.0], [0.604, -4.898, 40.222]], "species": ["Ti", "Ti", "Ti", "Ti", "B", "B", "B", "B", "B", "B", "B", "B", "B", "B", "B", "B", "B", "B", "B", "B", "Ti", "Ti", "Ti", "Ti", "Ti", "Ti", "Ti", "Ti", "Ti", "Ti", "Ti", "Ti", "P", "P", "In", "In", "P", "P", "P", "Ti", "In", "P", "Ga", "Ga", "P", "Ga", "Ga", "P", "In", "In", "In", "In", "P", "P", "P", "Ga", "P", "Ga", "P", "Ga", "P", "Ga", "P", "P", "In", "P", "In", "P", "In", "P", "In", "Ga", "P", "Ga", "P", "Ga", "P", "Ga", "P", "P", "In", "P", "In", "P", "In", "P", "In", "Ga", "P", "Ga", "P", "Ga", "P", "Ga", "P", "P", "In", "P", "In", "P", "In", "P", "In", "Ga", "P", "Ga", "P", "Ga", "P", "Ga", "P", "P", "P", "P", "P", "In", "In", "In", "In", "Ga", "Ga", "Ga", "Ga", "P", "P", "P", "P", "In", "P", "P", "P", "In", "In", "In", "Ga", "Ga", "Ga", "P", "P", "P", "P", "P", "Ti", "P", "Ga", "Ti", "Ti", "Ti", "Ti", "Ti", "Ti", "Ti", "Ti", "Ti", "Ti", "Ti", "Ti", "B", "B", "B", "B", "B", "B", "B", "B", "B", "B", "B", "B", "B", "B", "B", "B", "Ti", "Ti", "Ti", "Ti", "Ti", "Ti", "Ti", "Ti", "Ti", "Ti", "Ti", "Ti", "Ti", "Ti", "Ti", "Ti", "B", "B", "B", "B", "B", "B", "B", "B", "B", "B", "B", "B", "B", "B", "B", "B", "Ti", "Ti", "Ti", "Ti", "Ti", "Ti", "Ti", "Ti", "Ti", "Ti", "Ti", "Ti"], "cartesian_positions_angstrom": [[-7.152, -6.938, -15.763], [-8.139, -4.086, -15.732], [-6.156, -9.805, -15.78], [-1.134, -1.236, -15.745], [-3.293, -0.477, -15.596], [-9.291, -6.186, -15.566], [-8.287, -9.037, -15.584], [-2.277, -3.327, -15.557], [-4.046, -8.939, -15.323], [-7.021, -0.373, -15.305], [-6.029, -3.232, -15.269], [-5.045, -6.096, -15.261], [-4.271, -10.674, -14.799], [-5.3, -7.818, -14.759], [-7.256, -2.089, -14.728], [-6.281, -4.961, -14.7], [-8.016, -10.57, -14.715], [-9.007, -7.705, -14.7], [-3.019, -1.995, -14.69], [-1.985, -4.832, -14.672], [-4.153, -4.09, -14.418], [-10.172, -9.765, -14.398], [-3.145, -6.956, -14.368], [-5.137, -1.205, -14.363], [-8.321, -5.864, -13.465], [-2.412, -0.144, -13.471], [-7.364, -8.678, -13.453], [-1.302, -2.923, -13.442], [-4.623, -9.24, -13.112], [-5.6, -6.33, -12.913], [-7.5, -0.53, -12.972], [-6.298, -3.392, -12.843], [-3.678, -2.343, -12.673], [-8.718, -10.706, -12.727], [-2.945, -5.192, -12.192], [-10.248, -8.147, -11.888], [-7.788, -7.229, -11.506], [-8.04, -2.439, -11.477], [-5.483, -10.873, -11.334], [-3.676, -0.566, -10.924], [-5.524, -8.352, -10.63], [-6.054, -4.425, -10.293], [-9.78, -10.468, -10.2], [-7.758, -0.522, -10.032], [-2.155, -4.645, -9.882], [-8.017, -5.7, -9.712], [-4.225, -5.792, -9.55], [-4.015, -1.154, -8.268], [-10.012, -8.706, -8.164], [-5.9, -2.895, -8.114], [-2.129, -2.83, -8.02], [-6.108, -8.654, -8.007], [-8.013, -1.446, -7.916], [-8.065, -7.082, -7.842], [-4.041, -7.204, -7.74], [-8.004, -5.714, -6.003], [-10.005, -10.119, -6.003], [-4.002, -5.714, -6.003], [-6.003, -10.119, -6.003], [-4.002, 0.0, -6.003], [-6.003, -4.406, -6.003], [0.0, 0.0, -6.003], [-2.001, -4.406, -6.003], [-8.004, -7.021, -4.002], [-10.005, -8.57, -4.002], [-4.002, -7.021, -4.002], [-6.003, -8.57, -4.002], [-4.002, -1.308, -4.002], [-6.003, -2.857, -4.002], [-8.004, -1.308, -4.002], [-2.001, -2.857, -4.002], [-8.004, -5.714, -2.001], [-10.005, -10.119, -2.001], [-4.002, -5.714, -2.001], [-6.003, -10.119, -2.001], [-4.002, 0.0, -2.001], [-6.003, -4.406, -2.001], [0.0, 0.0, -2.001], [-2.001, -4.406, -2.001], [-8.004, -7.021, 0.0], [-10.005, -8.57, 0.0], [-4.002, -7.021, 0.0], [-6.003, -8.57, 0.0], [-4.002, -1.308, 0.0], [-6.003, -2.857, 0.0], [-8.004, -1.308, 0.0], [-2.001, -2.857, 0.0], [-8.004, -5.714, 2.001], [-10.005, -10.119, 2.001], [-4.002, -5.714, 2.001], [-6.003, -10.119, 2.001], [-4.002, 0.0, 2.001], [-6.003, -4.406, 2.001], [0.0, 0.0, 2.001], [-2.001, -4.406, 2.001], [-8.004, -7.021, 4.002], [-10.005, -8.57, 4.002], [-4.002, -7.021, 4.002], [-6.003, -8.57, 4.002], [-4.002, -1.308, 4.002], [-6.003, -2.857, 4.002], [-8.004, -1.308, 4.002], [-2.001, -2.857, 4.002], [-8.004, -5.714, 6.003], [-10.005, -10.119, 6.003], [-4.002, -5.714, 6.003], [-6.003, -10.119, 6.003], [-4.002, 0.0, 6.003], [-6.003, -4.406, 6.003], [0.0, 0.0, 6.003], [-2.001, -4.406, 6.003], [-3.974, -1.332, 7.939], [-7.996, -1.316, 7.982], [-3.982, -7.049, 7.994], [-8.046, -6.994, 8.017], [-6.027, -8.533, 7.995], [-5.992, -2.842, 7.99], [-1.98, -2.899, 8.03], [-9.987, -8.642, 8.073], [-4.002, -5.689, 9.94], [-7.989, -0.023, 9.983], [-8.022, -5.605, 9.973], [-3.875, -0.162, 9.996], [-5.963, -10.153, 9.951], [-6.005, -4.367, 10.011], [-9.906, -10.254, 10.118], [-2.083, -4.319, 10.149], [-2.858, -2.207, 11.582], [-8.286, -1.45, 11.835], [-7.797, -7.083, 11.825], [-3.911, -6.99, 11.924], [-5.797, -8.672, 11.954], [-9.886, -8.54, 12.0], [-6.054, -2.844, 12.063], [-7.348, -6.166, 13.882], [-0.419, -0.564, 13.958], [-4.342, -6.089, 14.165], [-7.302, -3.829, 14.285], [-5.316, -9.638, 14.292], [-9.257, -9.28, 14.445], [-2.958, -4.099, 14.56], [-3.956, -0.811, 14.487], [-5.018, -2.933, 14.738], [-10.279, -7.392, 14.998], [-6.107, -0.162, 15.177], [-7.24, -10.321, 15.77], [-9.059, -4.831, 15.792], [-2.208, -1.952, 15.77], [-8.055, -7.571, 15.982], [-5.247, -8.008, 16.174], [-6.311, -5.275, 16.199], [-7.446, -2.326, 16.212], [-4.438, -10.88, 16.258], [-3.565, -4.129, 17.086], [-9.628, -9.721, 17.111], [-4.556, -1.21, 17.092], [-2.587, -6.897, 17.289], [-5.684, -3.308, 17.314], [-6.709, -0.431, 17.429], [-4.703, -6.178, 17.518], [-3.744, -9.036, 17.506], [-1.411, -3.219, 17.518], [-2.428, -0.33, 17.519], [-8.409, -6.062, 17.621], [-7.45, -8.933, 17.627], [-2.689, -2.088, 18.05], [-9.668, -4.917, 18.075], [-7.716, -10.653, 18.075], [-8.69, -7.784, 18.156], [-6.411, -1.969, 18.284], [-5.426, -4.818, 18.316], [-4.449, -7.7, 18.396], [-11.435, -10.546, 18.357], [-7.54, -4.052, 18.538], [-0.558, -1.213, 18.541], [-6.553, -6.935, 18.595], [-5.58, -9.787, 18.574], [-10.643, -8.616, 19.497], [-3.644, -5.744, 19.505], [-5.647, -0.035, 19.471], [-4.655, -2.892, 19.444], [-7.956, -9.139, 19.903], [-8.953, -6.253, 19.902], [-2.948, -0.558, 19.849], [-1.941, -3.407, 19.852], [-4.066, -10.828, 20.777], [-5.071, -7.96, 20.796], [-7.064, -2.244, 20.745], [-6.066, -5.104, 20.764], [-7.195, -7.199, 21.051], [-8.193, -4.336, 21.032], [-6.192, -10.058, 21.046], [-1.19, -1.482, 21.023], [-9.92, -9.951, 21.261], [-2.916, -7.093, 21.267], [-4.912, -1.376, 21.234], [-3.914, -4.225, 21.241], [-3.199, -8.831, 21.766], [-4.198, -5.97, 21.758], [-6.194, -0.255, 21.747], [-5.194, -3.105, 21.735], [-1.92, -0.152, 21.971], [-6.924, -8.724, 21.996], [-8.919, -3.002, 21.963], [-7.916, -5.861, 21.987], [-9.05, -7.949, 22.256], [-2.046, -5.093, 22.233], [-8.046, -10.814, 22.242], [-3.042, -2.24, 22.227], [-5.168, -9.656, 23.163], [-6.164, -6.795, 23.162], [-8.168, -1.079, 23.135], [-7.164, -3.938, 23.127], [-10.474, -10.172, 23.538], [-3.476, -7.311, 23.521], [-5.473, -1.589, 23.508], [-4.477, -4.446, 23.506]]}}, {"contact_face": "(110)", "contact_strains_percent": [2.1, -3.9], "area_angstrom2": 91.5, "formula": "B48Ga24In25P53Ti55", "electron_barrier_eV": 0.99, "hole_barrier_eV": 0.74, "interface_energy_J_per_m2": 1.35, "rough_electron_barriers_at_the_semiconductors_upper_and_lower_faces_from_the_field_in_its_middle_eV": [1.19, 0.79], "k_mesh": [4, 2, 1], "largest_force_eV_per_angstrom": 0.056, "relaxation_settled": true, "thickest_mixed_layer_angstrom": 1.0, "contact_atoms": 103, "contact_atoms_over_3.6_angstrom_from_the_semiconductors": 57, "structure_from_the_learned_potential": {"lattice_angstrom": [[8.004, 0.0, 0.0], [0.0, 11.427, 0.0], [-2.276, -0.663, 37.544]], "species": ["Ti", "Ti", "Ti", "Ti", "Ti", "Ti", "B", "B", "B", "B", "B", "B", "Ti", "Ti", "Ti", "Ti", "Ti", "Ti", "B", "B", "B", "B", "B", "B", "Ti", "Ti", "Ti", "Ti", "Ti", "Ti", "P", "P", "P", "P", "Ti", "In", "In", "In", "In", "P", "P", "P", "P", "P", "Ga", "Ga", "Ga", "Ga", "In", "In", "In", "In", "P", "P", "P", "P", "Ga", "P", "Ga", "P", "Ga", "P", "Ga", "P", "P", "In", "P", "In", "P", "In", "P", "In", "Ga", "P", "Ga", "P", "Ga", "P", "Ga", "P", "P", "In", "P", "In", "P", "In", "P", "In", "Ga", "P", "Ga", "P", "Ga", "P", "Ga", "P", "P", "In", "P", "In", "P", "In", "P", "In", "Ga", "P", "Ga", "P", "Ga", "P", "Ga", "P", "P", "P", "P", "In", "P", "In", "In", "In", "Ga", "Ga", "Ga", "P", "P", "Ga", "P", "In", "P", "P", "P", "P", "P", "Ti", "Ti", "Ti", "Ti", "Ti", "Ti", "B", "B", "B", "B", "B", "B", "Ti", "Ti", "Ti", "Ti", "Ti", "Ti", "B", "B", "B", "B", "B", "B", "Ti", "Ti", "Ti", "Ti", "Ti", "Ti", "B", "B", "B", "B", "B", "B", "Ti", "Ti", "Ti", "Ti", "Ti", "Ti", "B", "B", "B", "B", "B", "B", "Ti", "Ti", "Ti", "Ti", "Ti", "Ti", "B", "B", "B", "B", "B", "B", "Ti", "Ti", "Ti", "Ti", "Ti", "Ti", "B", "B", "B", "B", "B", "B"], "cartesian_positions_angstrom": [[7.411, 7.486, -16.949], [2.064, 3.67, -16.943], [4.727, 11.282, -16.839], [4.735, 6.971, -16.496], [7.355, 3.179, -16.487], [2.039, 10.786, -16.435], [1.376, 1.6, -16.083], [6.723, 5.445, -16.097], [4.082, 9.205, -16.028], [3.0, 5.604, -15.976], [0.307, 9.412, -15.949], [5.621, 1.792, -15.872], [4.855, 4.246, -15.574], [2.215, 8.055, -15.558], [7.472, 0.424, -15.524], [0.848, 5.651, -15.224], [3.46, 1.901, -15.085], [6.144, 9.486, -15.075], [8.008, 8.097, -14.891], [2.693, 4.308, -14.887], [5.33, 0.445, -14.673], [4.371, 8.135, -14.59], [1.613, 0.625, -14.572], [6.995, 4.492, -14.587], [1.008, 2.992, -14.282], [6.388, 6.743, -14.188], [3.582, 10.389, -14.014], [3.432, 6.173, -13.796], [0.715, 9.971, -13.74], [6.258, 2.429, -13.711], [0.968, 7.303, -13.42], [0.286, 1.019, -13.2], [5.495, 4.713, -13.196], [4.376, 1.035, -13.009], [6.407, 11.307, -12.36], [0.063, 4.655, -12.25], [5.26, 8.696, -12.154], [2.87, 3.326, -11.953], [2.324, 8.91, -11.668], [7.792, 9.637, -11.366], [6.167, 1.41, -10.255], [5.765, 6.993, -10.194], [2.144, 1.35, -10.146], [2.005, 7.025, -9.96], [3.855, 5.48, -10.075], [7.9, 5.882, -9.961], [0.101, 11.453, -9.858], [4.17, 0.224, -9.756], [5.978, 8.496, -8.097], [2.0, 2.827, -8.05], [6.044, 2.854, -8.052], [1.995, 8.602, -7.968], [0.01, 4.453, -8.041], [4.034, 10.122, -7.987], [4.006, 4.36, -7.987], [7.975, 10.105, -7.926], [8.004, 0.0, -6.003], [6.003, 7.021, -6.003], [8.004, 5.714, -6.003], [6.003, 1.308, -6.003], [4.002, 0.0, -6.003], [2.001, 7.021, -6.003], [4.002, 5.714, -6.003], [2.001, 1.308, -6.003], [8.004, 10.119, -4.002], [6.003, 8.57, -4.002], [8.004, 4.406, -4.002], [6.003, 2.857, -4.002], [4.002, 10.119, -4.002], [2.001, 8.57, -4.002], [4.002, 4.406, -4.002], [2.001, 2.857, -4.002], [8.004, 0.0, -2.001], [6.003, 7.021, -2.001], [8.004, 5.714, -2.001], [6.003, 1.308, -2.001], [4.002, 0.0, -2.001], [2.001, 7.021, -2.001], [4.002, 5.714, -2.001], [2.001, 1.308, -2.001], [8.004, 10.119, 0.0], [6.003, 8.57, 0.0], [8.004, 4.406, 0.0], [6.003, 2.857, 0.0], [4.002, 10.119, 0.0], [2.001, 8.57, 0.0], [4.002, 4.406, 0.0], [2.001, 2.857, 0.0], [8.004, 0.0, 2.001], [6.003, 7.021, 2.001], [8.004, 5.714, 2.001], [6.003, 1.308, 2.001], [4.002, 0.0, 2.001], [2.001, 7.021, 2.001], [4.002, 5.714, 2.001], [2.001, 1.308, 2.001], [8.004, 10.119, 4.002], [6.003, 8.57, 4.002], [8.004, 4.406, 4.002], [6.003, 2.857, 4.002], [4.002, 10.119, 4.002], [2.001, 8.57, 4.002], [4.002, 4.406, 4.002], [2.001, 2.857, 4.002], [8.004, 0.0, 6.003], [6.003, 7.021, 6.003], [8.004, 5.714, 6.003], [6.003, 1.308, 6.003], [4.002, 0.0, 6.003], [2.001, 7.021, 6.003], [4.002, 5.714, 6.003], [2.001, 1.308, 6.003], [4.002, 10.025, 7.858], [0.145, 9.851, 7.888], [3.933, 4.535, 8.042], [5.958, 3.022, 7.942], [-0.001, 4.528, 8.082], [2.0, 2.885, 8.052], [6.03, 8.494, 8.079], [2.186, 8.215, 8.28], [4.133, 11.434, 9.678], [7.909, 11.263, 9.692], [3.577, 6.268, 9.764], [6.09, 1.375, 9.85], [1.962, 1.052, 10.038], [7.484, 5.579, 10.267], [5.763, 7.239, 10.272], [0.475, 2.804, 11.123], [3.922, 10.076, 11.626], [1.117, 6.926, 11.8], [3.66, 3.07, 11.8], [6.742, 10.651, 11.871], [5.716, 4.231, 12.034], [5.825, 1.648, 12.364], [3.285, 5.423, 12.393], [0.65, 9.276, 12.431], [5.655, 8.529, 12.634], [2.975, 0.894, 12.666], [0.348, 4.885, 12.87], [4.98, 10.925, 13.152], [2.311, 3.295, 13.222], [7.721, 7.149, 13.242], [4.045, 7.248, 13.559], [6.646, 3.498, 13.563], [1.346, 11.11, 13.598], [5.868, 5.889, 13.85], [3.16, 9.659, 13.856], [0.495, 2.052, 13.872], [7.164, 11.124, 14.222], [1.854, 7.308, 14.231], [4.461, 3.492, 14.259], [6.344, 2.137, 14.602], [3.72, 5.947, 14.63], [1.03, 9.782, 14.642], [5.279, 9.933, 14.693], [2.604, 2.319, 14.737], [7.971, 6.159, 14.757], [4.617, 0.747, 15.11], [7.312, 8.384, 15.139], [1.974, 4.567, 15.144], [4.619, 7.879, 15.613], [7.28, 4.074, 15.614], [1.948, 0.261, 15.632], [6.642, 6.314, 15.979], [1.288, 2.491, 15.973], [3.97, 10.109, 15.97], [5.54, 2.656, 16.147], [0.216, 10.288, 16.164], [2.894, 6.472, 16.155], [4.763, 5.119, 16.548], [7.418, 1.317, 16.549], [2.097, 8.939, 16.561], [3.392, 2.708, 16.934], [6.063, 10.335, 16.928], [0.737, 6.535, 16.95], [2.6, 5.176, 17.344], [5.258, 1.354, 17.344], [7.938, 8.986, 17.355], [1.518, 1.552, 17.521], [4.198, 9.175, 17.519], [6.868, 5.365, 17.507], [0.888, 3.78, 17.911], [3.555, 11.395, 17.924], [6.228, 7.6, 17.909], [6.17, 3.29, 18.304], [0.848, 10.91, 18.332], [3.513, 7.109, 18.317], [5.54, 5.529, 18.696], [0.2, 1.708, 18.717], [2.871, 9.345, 18.736], [4.458, 1.89, 18.883], [7.139, 9.527, 18.881], [1.807, 5.71, 18.864], [3.671, 4.351, 19.26], [6.328, 0.54, 19.282], [1.008, 8.17, 19.302], [2.305, 1.939, 19.689], [4.976, 9.577, 19.687], [7.649, 5.766, 19.658], [1.524, 4.407, 20.054], [4.165, 0.589, 20.107], [6.859, 8.227, 20.074], [0.43, 0.764, 20.266], [3.114, 8.404, 20.27], [5.768, 4.591, 20.218]]}, "structure_relaxed_in_r2scan": {"lattice_angstrom": [[8.004, 0.0, 0.0], [0.0, 11.427, 0.0], [-2.329, -0.715, 37.561]], "species": ["Ti", "Ti", "Ti", "Ti", "Ti", "Ti", "B", "B", "B", "B", "B", "B", "Ti", "Ti", "Ti", "Ti", "Ti", "Ti", "B", "B", "B", "B", "B", "B", "Ti", "Ti", "Ti", "Ti", "Ti", "Ti", "P", "P", "P", "P", "Ti", "In", "In", "In", "In", "P", "P", "P", "P", "P", "Ga", "Ga", "Ga", "Ga", "In", "In", "In", "In", "P", "P", "P", "P", "Ga", "P", "Ga", "P", "Ga", "P", "Ga", "P", "P", "In", "P", "In", "P", "In", "P", "In", "Ga", "P", "Ga", "P", "Ga", "P", "Ga", "P", "P", "In", "P", "In", "P", "In", "P", "In", "Ga", "P", "Ga", "P", "Ga", "P", "Ga", "P", "P", "In", "P", "In", "P", "In", "P", "In", "Ga", "P", "Ga", "P", "Ga", "P", "Ga", "P", "P", "P", "P", "In", "P", "In", "In", "In", "Ga", "Ga", "Ga", "P", "P", "Ga", "P", "In", "P", "P", "P", "P", "P", "Ti", "Ti", "Ti", "Ti", "Ti", "Ti", "B", "B", "B", "B", "B", "B", "Ti", "Ti", "Ti", "Ti", "Ti", "Ti", "B", "B", "B", "B", "B", "B", "Ti", "Ti", "Ti", "Ti", "Ti", "Ti", "B", "B", "B", "B", "B", "B", "Ti", "Ti", "Ti", "Ti", "Ti", "Ti", "B", "B", "B", "B", "B", "B", "Ti", "Ti", "Ti", "Ti", "Ti", "Ti", "B", "B", "B", "B", "B", "B", "Ti", "Ti", "Ti", "Ti", "Ti", "Ti", "B", "B", "B", "B", "B", "B"], "cartesian_positions_angstrom": [[7.41, 7.486, -16.93], [2.071, 3.662, -16.92], [4.735, 11.287, -16.851], [4.749, 6.967, -16.5], [7.374, 3.172, -16.495], [2.05, 10.777, -16.42], [1.389, 1.58, -16.083], [6.732, 5.433, -16.11], [4.09, 9.188, -16.033], [3.004, 5.6, -15.984], [0.304, 9.423, -15.948], [5.62, 1.803, -15.875], [4.872, 4.246, -15.562], [2.226, 8.049, -15.562], [7.485, 0.438, -15.512], [0.864, 5.646, -15.208], [3.472, 1.886, -15.102], [6.16, 9.483, -15.093], [8.014, 8.111, -14.866], [2.68, 4.312, -14.882], [5.333, 0.433, -14.69], [4.372, 8.121, -14.599], [1.623, 0.609, -14.579], [7.011, 4.479, -14.608], [1.024, 3.021, -14.292], [6.396, 6.731, -14.22], [3.602, 10.352, -13.985], [3.473, 6.184, -13.81], [0.738, 9.986, -13.724], [6.27, 2.411, -13.724], [1.006, 7.318, -13.423], [0.306, 1.024, -13.189], [5.502, 4.695, -13.19], [4.361, 1.038, -13.029], [6.402, 11.28, -12.419], [0.026, 4.611, -12.239], [5.251, 8.676, -12.16], [2.861, 3.372, -11.975], [2.348, 8.927, -11.638], [7.774, 9.601, -11.363], [6.128, 1.385, -10.252], [5.732, 6.985, -10.196], [2.09, 1.361, -10.174], [1.993, 7.031, -9.959], [3.827, 5.469, -10.071], [7.885, 5.888, -9.988], [0.052, 11.442, -9.856], [4.104, 0.283, -9.676], [5.98, 8.485, -8.11], [1.988, 2.823, -8.053], [6.039, 2.854, -8.055], [1.997, 8.588, -7.973], [0.0, 4.455, -8.048], [4.031, 10.11, -7.976], [3.995, 4.353, -7.974], [7.975, 10.089, -7.923], [8.004, 0.0, -6.003], [6.003, 7.021, -6.003], [8.004, 5.714, -6.003], [6.003, 1.308, -6.003], [4.002, 0.0, -6.003], [2.001, 7.021, -6.003], [4.002, 5.714, -6.003], [2.001, 1.308, -6.003], [8.004, 10.119, -4.002], [6.003, 8.57, -4.002], [8.004, 4.406, -4.002], [6.003, 2.857, -4.002], [4.002, 10.119, -4.002], [2.001, 8.57, -4.002], [4.002, 4.406, -4.002], [2.001, 2.857, -4.002], [8.004, 0.0, -2.001], [6.003, 7.021, -2.001], [8.004, 5.714, -2.001], [6.003, 1.308, -2.001], [4.002, 0.0, -2.001], [2.001, 7.021, -2.001], [4.002, 5.714, -2.001], [2.001, 1.308, -2.001], [8.004, 10.119, 0.0], [6.003, 8.57, 0.0], [8.004, 4.406, 0.0], [6.003, 2.857, 0.0], [4.002, 10.119, 0.0], [2.001, 8.57, 0.0], [4.002, 4.406, 0.0], [2.001, 2.857, 0.0], [8.004, 0.0, 2.001], [6.003, 7.021, 2.001], [8.004, 5.714, 2.001], [6.003, 1.308, 2.001], [4.002, 0.0, 2.001], [2.001, 7.021, 2.001], [4.002, 5.714, 2.001], [2.001, 1.308, 2.001], [8.004, 10.119, 4.002], [6.003, 8.57, 4.002], [8.004, 4.406, 4.002], [6.003, 2.857, 4.002], [4.002, 10.119, 4.002], [2.001, 8.57, 4.002], [4.002, 4.406, 4.002], [2.001, 2.857, 4.002], [8.004, 0.0, 6.003], [6.003, 7.021, 6.003], [8.004, 5.714, 6.003], [6.003, 1.308, 6.003], [4.002, 0.0, 6.003], [2.001, 7.021, 6.003], [4.002, 5.714, 6.003], [2.001, 1.308, 6.003], [4.034, 10.024, 7.857], [0.185, 9.859, 7.899], [4.017, 4.612, 8.079], [5.993, 3.01, 7.957], [0.007, 4.56, 8.108], [2.079, 3.027, 7.886], [6.058, 8.511, 8.072], [2.22, 8.214, 8.286], [4.28, 11.449, 9.653], [8.11, 11.417, 9.589], [3.543, 6.375, 9.862], [6.191, 1.36, 9.894], [2.147, 1.194, 9.73], [7.466, 5.636, 10.313], [5.831, 7.378, 10.358], [0.924, 2.975, 11.021], [4.129, 10.24, 11.689], [1.139, 6.851, 11.83], [3.692, 3.003, 11.869], [8.111, 11.578, 12.136], [5.727, 4.207, 12.055], [5.81, 1.527, 12.43], [3.264, 5.375, 12.415], [0.388, 9.095, 12.501], [5.576, 8.491, 12.705], [2.901, 0.861, 12.714], [0.297, 4.791, 12.881], [4.907, 10.938, 13.318], [2.286, 3.21, 13.278], [7.673, 7.03, 13.288], [4.012, 7.209, 13.599], [6.626, 3.407, 13.573], [1.248, 10.99, 13.572], [5.804, 5.844, 13.87], [3.096, 9.601, 13.845], [0.442, 1.992, 13.849], [7.058, 11.007, 14.296], [1.792, 7.245, 14.25], [4.425, 3.43, 14.274], [6.302, 2.077, 14.654], [3.658, 5.892, 14.663], [0.962, 9.659, 14.655], [5.186, 9.893, 14.763], [2.553, 2.244, 14.769], [7.913, 6.083, 14.794], [4.542, 0.701, 15.169], [7.235, 8.315, 15.148], [1.914, 4.493, 15.177], [4.553, 7.821, 15.646], [7.227, 4.001, 15.63], [1.864, 0.18, 15.622], [6.582, 6.247, 16.0], [1.236, 2.42, 15.989], [3.892, 10.049, 16.006], [5.497, 2.604, 16.18], [0.153, 10.209, 16.185], [2.836, 6.413, 16.171], [4.712, 5.062, 16.576], [7.369, 1.249, 16.581], [2.033, 8.875, 16.58], [3.338, 2.658, 16.966], [6.004, 10.287, 16.956], [0.683, 6.483, 16.97], [2.551, 5.12, 17.366], [5.2, 1.304, 17.37], [7.874, 8.928, 17.381], [1.471, 1.489, 17.534], [4.13, 9.121, 17.542], [6.812, 5.312, 17.528], [0.838, 3.724, 17.917], [3.482, 11.349, 17.949], [6.164, 7.546, 17.936], [6.128, 3.233, 18.333], [0.796, 10.848, 18.345], [3.462, 7.049, 18.341], [5.498, 5.466, 18.724], [0.15, 1.646, 18.738], [2.814, 9.289, 18.763], [4.407, 1.834, 18.899], [7.083, 9.468, 18.904], [1.754, 5.644, 18.878], [3.618, 4.294, 19.28], [6.281, 0.477, 19.296], [0.948, 8.106, 19.317], [2.245, 1.896, 19.705], [4.92, 9.524, 19.716], [7.597, 5.715, 19.678], [1.474, 4.346, 20.072], [4.113, 0.538, 20.125], [6.804, 8.182, 20.106], [0.382, 0.708, 20.284], [3.059, 8.348, 20.286], [5.727, 4.534, 20.239]]}}], "notes_on_the_results": {"notes": ["in cells 1 and 3 the two interfaces together are rich in the semiconductor's anions, as the search could choose among a face's endings and add atoms; a real contact with fewer to draw on could have another barrier", "in 2 of its 3 cells the two crystals have mixed, so the interface isn't abrupt: the barrier there is that of the mixed layer found, and not of the contact's own crystal and face, and the interface energy includes the heat of that reaction, as far as this thin cell and short search let it go", "the search could add or remove atoms at the chemical potentials given, as if from a reservoir, and the interface energy includes what that gained; had the two crystals been their only source, with pure elements left over or the alloy's proportions shifted, the same cells would give 2.08 J/m², or less if those elements reacted in turn"]}, "run_times": ["structure search with the learned potential PET-MAD, 8 runs (113 to 313 atoms): 634 to 2,519 s each on 16 vCPUs (AMD EPYC, Intel Xeon).", "r²SCAN relaxation in our DFT code (313 atoms): 360 s on 60 vCPUs (AMD EPYC).", "r²SCAN single point in our DFT code (313 atoms): 1,245 s on 60 vCPUs (Intel Xeon).", "r²SCAN relaxation in our DFT code, 2 runs (205 to 217 atoms): 358 to 563 s each on 16 vCPUs (AMD EPYC, Intel Xeon).", "r²SCAN single point in our DFT code (217 atoms): 190 s on 60 vCPUs (Intel Xeon).", "r²SCAN single point in our DFT code (205 atoms): 262 s on 16 vCPUs (Intel Xeon)."]}